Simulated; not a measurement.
{"formula": "HfGe2O6", "space_group": "C2/c", "property": "point defect", "of": {"defect": "Sb on Ge's site"}, "method": {"name": "HSE06 supercell at one k-point, with the atoms held where r²SCAN left them after a search in PBEsol, and corrected for its size", "program": "VASP 6.6.1, with our DFT code for the band gap and the permittivities, and pydefect 0.10.1 for the correction", "known_error": "Twenty donors' levels were 0.13 eV from measured ones on average, but the eight deeper than 0.1 eV were 0.3 off and the worst 1.2."}, "notes": ["Charges from +1 to −1 were calculated, in a supercell of 72 atoms whose images lie 10.2 Å apart. There, at one mean-value k-point, away from Γ, VASP relaxed 13 defect structures with PBEsol, and then, with r²SCAN, the best at each charge that the defect held. A relaxation stops, often at its first step in the second functional, once it is predicted to gain under 4 meV more in the first or 8 meV in the second, and that gain is counted. One that runs out of steps may have up to 50 meV left. The size correction (after Kumagai and Oba) uses a static permittivity of 7.5 to 9.1 by axis.", "VASP then ran HSE06 on three of the defect's structures and on the perfect cell, with the atoms held. Those are the states that were stable in r²SCAN or might become so, and the hybrid hasn't tested any other charge. The valence-band top is the perfect cell's highest level, moved by r²SCAN's step from its k-point to the true top, and the gap of 6.0 eV is HSE06's by our DFT code. These values leave out spin–orbit coupling, which hardly changes the ground state's gap.", "Only the nearest neighbours are listed, so longer bonds may be left out.", "The remaining notes are on the crystal's structure and ground state.", "The gap in r²SCAN is typically 20 to 30% too narrow, by our tests."], "caution": "Some of these results are doubtful; see the notes after them.", "structure": {"cell": {"a": 10.187, "b": 9.296, "c": 5.649, "beta": 109.46}, "sites": [["Hf", "4e", 0, 0.107, 0.25], ["Ge", "8f", 0.2012, 0.417, 0.2505], ["O", "8f", 0.1147, 0.0627, 0.6298], ["O", "8f", 0.134, 0.4913, 0.953], ["O", "8f", 0.1456, 0.2405, 0.2303]], "relaxed_in": "r²SCAN", "starting_structure": "a calculated one from the Alexandria database"}, "values": {"host_band_gap_eV": 5.96, "stable_charges": [1, -1], "transition_levels": [{"charges": "+1/-1", "above_valence_band_eV": 3.89, "below_conduction_band_eV": 2.07}]}, "ground_state": {"method": "r²SCAN", "program": "our DFT code", "energy_above_hull_meV_per_atom": 63, "magnetic_order": "none"}, "notes_on_the_results": {"notes": ["As the Fermi level rises through the gap, the defect's charge goes from +1 to −1. (+1/−1) lies 3.89 eV above the valence-band top and 2.07 eV below the conduction-band bottom. It takes more than one electron at once (negative U), and there the charge 0 lies 0.19 eV higher.", "Counting from the valence-band top, the study from r²SCAN's energies, in the same gap, has (+1/−1) at 3.77 eV.", "At a charge of +1, it has 5 O at 1.85 to 2.24 Å, where Ge had 4 O at 1.73 to 1.78 Å, and lies 0.3 Å off the site. At a charge of −1, it has 4 O at 1.98 to 2.17 Å, where Ge had 4 O at 1.73 to 1.78 Å, and lies 0.4 Å off the site, and one O atom has moved 1.2 Å off its site.", "HSE06 often makes so wide a gap too narrow, by a few tenths of an eV or, in the widest, by over 2 eV, so levels may lie further from one edge or both than is given, and one just inside the true gap may be missed."]}, "run_times": {"this_property": ["Our DFT code, r²SCAN single point (18 atoms, 36 k-points): 16 s on 4 vCPUs (Intel Xeon Platinum 8259CL).", "Our DFT code, HSE06 single point (18 atoms, 24 k-points): 44 s on 16 vCPUs (AMD EPYC).", "Our DFT code, r²SCAN single point with band energies (18 atoms, 75 k-points, bands at 4 k-points): 16 s on 4 vCPUs (AMD EPYC).", "Our DFT code, r²SCAN DFPT Γ-point phonons, permittivity and Born charges with their ground state (18 atoms, 36 k-points, further k-points of its own for the field's response): 46 s on 16 vCPUs (AMD EPYC).", "pydefect, finite-size charge corrections, 13 runs: 2 to 3 s each on 4 vCPUs (AMD EPYC), summing to 36 s.", "Its runs, timed or not, include those on the perfect crystal, and the semilocal search for the defect's structures."]}}